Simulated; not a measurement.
{"formula": "GaVI4", "space_group": "P2/m", "property": "magnetic ordering temperature, exchange couplings and magnons", "method": {"name": "r²SCAN linear response, with a classical Monte Carlo", "program": "The DFT code and UppASD 6.0.2"}, "notes": ["These values belong to the calculated collinear order, which may well not be the real one, and another order would have others.", "The spins are turned slightly, with all the electrons free to relax, and the energy is mapped on E = −Σ J e·e over pairs of unit vectors, so a positive J favours parallel spins.", "The response leaves out the U with which the crystal was relaxed.", "The Curie–Weiss temperature is much rougher than an ordering temperature, and can have the wrong sign where couplings compete.", "A coupling's neighbours are the number of such pairs that an atom of its first site has, on average.", "An element's sites are numbered as they come in the structure.", "The values leave out spin–orbit coupling.", "The remaining notes are on the crystal's structure and ground state.", "r²SCAN+U+rVV10 can choose the wrong magnetic order, or give one to a crystal that really has none."], "caution": "Some of these results are doubtful; see the notes after them.", "values": {"neel_temperature_K": 183, "mean_field_temperature_K": 324, "curie_weiss_temperature_K": 312, "model_keeps_the_order": true, "magnon_bandwidth_meV": 113, "mean_spins_with_what_they_induce_μB": {"V": 2.14}, "chief_couplings": [{"pair": "V–V", "distance_Å": 4.11, "neighbours": 2, "spins": "parallel", "J_meV": 14.9}, {"pair": "V–V", "distance_Å": 7.25, "neighbours": 2, "spins": "parallel", "J_meV": 16.7}, {"pair": "V–V", "distance_Å": 8.22, "neighbours": 2, "spins": "parallel", "J_meV": -2.6}, {"pair": "V–V", "distance_Å": 8.33, "neighbours": 4, "spins": "parallel", "J_meV": 6.8}, {"pair": "V–V", "distance_Å": 9.77, "neighbours": 2, "spins": "opposed", "J_meV": -0.6}, {"pair": "V–V", "distance_Å": 10.96, "neighbours": 4, "spins": "parallel", "J_meV": -1.1}]}, "structure": {"cell": {"a": 6.725, "b": 4.108, "c": 7.249, "beta": 91.37}, "sites": [["Ga", "1a", 0, 0, 0], ["V", "1f", 0, 0.5, 0.5], ["I", "2m", 0.2385, 0, 0.3447], ["I", "2n", 0.2474, 0.5, 0.8208]], "relaxed_in": "r²SCAN+U+rVV10 (U = 1 eV on V)", "starting_structure": "a calculated one from the Alexandria database"}, "ground_state": {"method": "r²SCAN+U+rVV10", "program": "dft", "energy_above_hull_meV_per_atom": 68, "magnetic_order": "antiferromagnetic", "kind_of_order_is_decided_in_this_method": false}, "notes_on_the_results": {"notes": ["An oxide or a halide without a gap is often a false metal, whose couplings can be far from the real crystal's.", "In this calculation it is a metal. The moments on Ga (0.20 μB) and I2 (0.11 μB) count as induced, and not as spins. Induced moments are by Hirshfeld's partitioning.", "All of one atom's couplings add up to: V +83.8 meV. In such a sum each counts as positive where it favours this order. The model fades them out between 12 and 24 Å, and each sum is of the faded ones, though the chief couplings are given whole. In the model, parallel spins lie 1.6 meV per spin above this order, with the structure held.", "In the model this order is stable against every small turn, so no spiral, canting or other order lies lower.", "The magnons are from linear spin-wave theory without anisotropy, and a softer mode lies below the long waves, so no speed is given for them. The higher magnons would be broadened by the electrons' spin flips.", "The response is on a k-mesh of 252 points, with a smearing of 0.1 eV.", "A metal's distant couplings converge slowly. In our test on 142 metals of up to 16 atoms, by the force theorem, a k-mesh 1.5 times as fine, with the couplings faded out by 36 Å, changed the mean-field temperature by a median 1%. It changed those stiffnesses and magnon speeds that we would give as values by a median 3%, and one in ten by over 14%, and it reversed the order's stability against small turns in 9 of the metals.", "The remaining notes are on the crystal's structure and ground state.", "The magnetic order is undecided, since the lowest states are too close to rank with confidence.", "The crystal comes out as a metal with its U, which suits insulators: a U favours moments, and an order of charges or orbitals that would open a gap can be missed."]}, "run_times": {"this_property": ["r²SCAN single point (12 atoms, 40 k-points, spin-polarised, light settings): 2.5 min on 4 vCPUs (Intel Xeon).", "r²SCAN single point with exchange couplings (12 atoms, 252 k-points, spin-polarised): 6.5 min on 16 vCPUs (Intel Xeon).", "UppASD, classical Heisenberg Monte Carlo temperature scan with the model's ground state and spin waves (2 spins and 290 couplings per cell, supercells of some thousands of spins): 4.1 min on 2 vCPUs (AMD EPYC).", "Together these used 2.0 vCPU-hours."]}}